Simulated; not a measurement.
{"formula": "Sr3CrSb2O9", "space_group": "P-3m1", "property": "magnetic ground state among collinear orders", "method": {"name": "r²SCAN+U (U = 1 eV on Cr)", "program": "dft", "known_error": "On oxides and halides with a U in our tests, it told rightly whether a magnet has a net moment or is an antiferromagnet in 158 of 184, missed measured ordered moments by 0.3 μB on average, and gave an order to 10 of 11 that really have none. Its competing phases and elements may have used any of our builds. Put on one zero, their energies agreed within 0.13 meV per atom in nine of ten, but about one magnetic run in fifty ended in another state."}, "notes": ["The moments are spins alone, and a site's is that within a sphere whose radius is about 0.4 of its atom's shortest bond.", "The values with spin–orbit coupling rest on a further run, with no atom moved and the spins started along c. All the others leave it out.", "The polarisation is averaged over about 0.1 eV.", "Moments that are too large can reverse the polarisation's sign, as they do in iron."], "caution": "Some of these results are doubtful; see the notes after them.", "values": {"magnetic_order": "ferromagnetic", "kind_of_order_is_decided_in_this_method": true, "net_moment_μB_per_formula_unit": 3.57, "magnetisation_T": 0.21, "site_moments_μB": {"Cr": 2.65, "Sb": 0.03}, "spin_polarisation_at_fermi_level_percent": 24, "with_spin_orbit": {"sizes_of_spin_moments_μB": {"Cr": 2.64}, "net_spin_moment_μB_per_formula_unit": 3.46}, "without_it_on_the_same_k_points": {"sizes_of_spin_moments_μB": {"Cr": 2.64}, "net_spin_moment_μB_per_formula_unit": 3.46}, "list_of_orders": [{"order": "parallel spins", "energy_meV_per_magnetic_atom": 0}, {"order": "spins opposed in none of the Cr–Cr pairs at 5.68 Å and half at 6.97 Å", "energy_meV_per_magnetic_atom": 7.0}, {"order": "spins opposed in none of the Cr–Cr pairs at 5.68 Å and all at 6.97 Å", "energy_meV_per_magnetic_atom": 15.8}, {"order": "spins opposed in 2/3 of the Cr–Cr pairs at 5.68 Å and none at 6.97 Å", "energy_meV_per_magnetic_atom": 58}]}, "structure": {"cell": {"a": 5.681, "c": 6.974}, "sites": [["Sr", "1a", 0, 0, 0], ["Sr", "2d", "1/3", "2/3", 0.3426], ["Cr", "1b", 0, 0, 0.5], ["Sb", "2d", "1/3", "2/3", 0.8247], ["O", "3e", 0.5, 0, 0], ["O", "6i", 0.1665, 0.8335, 0.6667]], "relaxed_in": "r²SCAN+U (U = 1 eV on Cr)", "starting_structure": "a calculated one from the Alexandria database"}, "ground_state": {"method": "r²SCAN+U", "program": "dft", "energy_above_hull_meV_per_atom": 93}, "notes_on_the_results": {"notes": ["By their coarse meshes of k-points, the list's energies can be several meV off.", "This is the lowest state found from six collinear starts. The list's distances and energies, per Cr, are from rougher runs with fewer k-points, on the structure relaxed from parallel spins. With the full k-points, and relaxed only where that promised a gain, the best other state of short period (spins opposed in none of the pairs at 5.68 Å and all at 6.97 Å) lies 16.2 meV per Cr higher. An order that turns over less often, as with two layers up and two down, or unevenly, as with one spin in four, lies closer to parallel spins, at +7.7 meV per Cr with the full k-points, but isn't counted as the best other state. The list leaves out further states, from +60 up.", "The electrons with a U may settle in several states, and this is the lowest that a search found in this cell.", "The ground state's Fermi level lies about 1.4 eV above a gap of about 0.6 eV, with 1 electron between them for every 15 atoms.", "The crystal comes out as a metal with its U, which suits insulators: a U favours moments, and an order of charges or orbitals that would open a gap can be missed."]}}